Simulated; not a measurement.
{"formula": "MnFe2AlC", "space_group": "C2/m", "property": "magnetocrystalline anisotropy and orbital moments", "method": {"name": "r²SCAN with spin–orbit coupling, in the projected form, by second variation, summed by tetrahedra, without the spins' canting", "program": "dft", "known_error": "On 20 ferromagnetic metals in our tests, given their measured structures and orders, it had the measured easy direction for 16 and the anisotropy constant within a factor of two for 10, but another order can reverse its sign. r²SCAN has no unique form for spins that can tilt. On 60 random magnets with small cells, in the DFT code but with smearing, older PAW data and coarser k-meshes, the spin–orbit part in its multicollinear form, which we trust less, differed from the projected form's by a median of 21%, and had the other sign for 6."}, "notes": ["An element's sites are numbered as they come in the structure.", "The remaining notes are on the crystal's structure and ground state.", "r²SCAN puts the magnetic metals Cr, Fe and Co too low in energy beside many of their compounds, so one that has been made can seem unstable, most of all where that element is among its competing phases.", "r²SCAN can give a metal moments that are too large, or that the real one lacks, and can choose the wrong order."], "caution": "The crystal's structure or ground state is in some doubt; see the notes after the results.", "values": {"anisotropy_constant_MJ_per_m3": 0.95, "anisotropy_energy_meV_per_magnetic_atom": 0.11, "easy_axis": "[1 0 −0.31]", "hard_axis": "[0.18 0 1]", "direction_is_clear_of_the_k_point_error": true, "orbital_moments_μB": {"spins along [1 0 −0.31]": {"Mn": 0.018, "Fe": 0.051, "Al": -0.003}, "spins along b": {"Mn": 0.014, "Fe": 0.042, "Al": 0.001}}}, "structure": {"cell": {"a": 5.59, "b": 5.281, "c": 3.909, "beta": 92.58}, "sites": [["Mn", "2a", 0, 0, 0], ["Fe", "4f", 0.25, 0.25, 0.5], ["Al", "2b", 0, 0.5, 0], ["C", "2c", 0, 0, 0.5]], "relaxed_in": "r²SCAN", "starting_structure": "a calculated one from the Open Quantum Materials Database"}, "ground_state": {"method": "r²SCAN", "program": "dft", "energy_above_hull_meV_per_atom": 77, "magnetic_order": "antiferromagnetic"}, "notes_on_the_results": {"notes": ["In the calculated order, spins are parallel out to 2.70 Å, and opposed in all of the Fe–Mn pairs at 2.79 Å and in all of the Fe–Fe pairs at 2.80 Å. The real crystal's pattern can be another.", "Spin–orbit coupling is added to the collinear state by second variation. In r²SCAN the spin moments within atomic spheres are Mn ±2.62, Fe ±2.27 μB. The magnetic atoms are taken to be those of Mn and Fe.", "The easiest direction is [1 0 −0.31]. Spins along b cost 0.114 meV per magnetic atom more, and along [0.18 0 1], the hardest, 0.162. The barrier between the first two is K = 0.95 MJ/m³, to within about 0.01 from the k-points and how they are summed.", "In meV per magnetic atom, the energy along b less that along [1 0 −0.31] is made of +0.185 from spin–orbit coupling in second variation with smearing, +0.001 from removing the smearing and −0.071 from the dipolar fields between the atoms (without a sample's shape). Half the change in each element's spin–orbit energy is Mn +0.033, Fe +0.150, Al −0.001, C +0.000. That splits what two elements cause together equally between them, and would add up to the first part if second order were exact.", "Orbital moments are means over a site's atoms, projected on orthogonalised (Löwdin) atomic orbitals, in second variation, and positive where parallel to the atom's spin.", "The dipolar part is summed over the spin density of the run without spin–orbit coupling. It leaves out each atom's field on itself, taking an atom to be all the points that lie nearest to it. With touching spheres as the atoms, it would be −0.064 meV per magnetic atom, in place of −0.071.", "In its projected form, r²SCAN sees the spin density only along the direction that is being tested, so a tilt of the spins away from that direction has no exchange field. Symmetry lets the spins cant when they lie along some of these directions. The projected form leaves out the energy of that canting, which can exceed the whole anisotropy, and reverse its sign.", "The finest k-mesh has 2,688 points. The directions' energies are summed on it by tetrahedra, which have no smearing but converge more slowly with the k-mesh. The density, the spin and orbital moments and the elements' shares have a Gaussian smearing of 0.1 eV. The PAW data and the cutoff, of 561 eV, are the defaults of the DFT code.", "The anisotropy is for 0 K, and includes the dipolar energy. We haven't tested the orbital moments against measurements. The anisotropy belongs to the distorted crystal, and can be quite different in space group P4/mmm, with which the relaxation began.", "The remaining notes are on the crystal's structure and ground state.", "The crystal's relaxation began in space group P4/mmm with 5 atoms in the primitive cell, and didn't keep that symmetry.", "Against the structure on which the magnetic orders were first compared, the lowest one's relaxation strains the crystal by up to 5.1%."]}, "run_times": {"this_property": ["r²SCAN single point (10 atoms, 336 k-points, spin-polarised): 49 s on 4 vCPUs (Intel Xeon).", "NumPy and SciPy, dipolar sum over the spin density: 10 s on 4 vCPUs (Intel Xeon).", "r²SCAN single point with force-theorem magnetic anisotropy, continued from the converged state (10 atoms, 336 k-points, 2,688-point k-mesh for the non-self-consistent bands, spin-polarised): 13 min on 4 vCPUs (Intel Xeon).", "Together these used 57 vCPU-minutes."]}}